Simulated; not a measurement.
{"formula": "BaWO4", "space_group": "I4_1/a", "property": "the elastic constants, and the bulk, shear and Young's moduli", "method": {"name": "small strains, starting from the crystal as relaxed in PBEsol", "program": "our DFT code", "run_in": "PBEsol", "as_run": ["Our DFT code strained the relaxed crystal, in PBEsol."], "in_general": "The cell is strained slightly along each independent direction, its atoms are relaxed, and the elastic constants are read from the stresses, in the ground state's own method and magnetic order. The moduli are Hill's means for a dense polycrystal at 0 K. They say how a perfect crystal gives at first, and nothing of when it yields or breaks. Our DFT code, VASP or ABINIT gives the forces and stresses, and our own scripts fit the constants to them. Outside our DFT code they also relax the atoms, and they correct VASP's stress for its cutoff."}, "notes": ["Our DFT code strained the relaxed crystal, in PBEsol."], "structure": {"origin_choice": 2, "cell": {"a": 5.605, "c": 12.555}, "sites": [["Ba", "4a", 0, 0.25, 0.125], ["W", "4b", 0, 0.25, 0.625], ["O", "16f", 0.1285, 0.0188, 0.7045]], "relaxed_in": "PBEsol", "starting_structure": "a calculated one from the Materials Project"}, "values": {"bulk_modulus_in_GPa": 63, "shear_modulus_in_GPa": 25, "Young's_modulus_in_GPa": 67}, "notes_on_the_results": {"notes": ["Elastic constants in GPa (atoms relaxed under strains of about 1%, x along a and y in the plane of a and b): C₁₁ = 97.9, C₁₂ = 58.2, C₁₃ = 43.9, C₃₃ = 83.3, C₄₄ = 27.0, C₆₆ = 35.7, C₁₆ = −10.8.", "A polycrystal, by Hill's mean: bulk modulus 62.8 GPa, shear modulus 25.3 GPa, Young's modulus 67.0 GPa, Poisson's ratio 0.32."]}, "run_times": {"this_calculation": ["Our DFT code, PBEsol relaxation in a fixed cell for the elastic constants, 4 runs (12 atoms, 5×5×5 k-mesh, 6 steps): 7 to 16 s each on 16 vCPUs (AMD EPYC), summing to 47 s.", "Our DFT code, PBEsol relaxation in a fixed cell for the elastic constants (12 atoms, 5×5×5 k-mesh, 1 step): 3 s on 4 vCPUs (AMD EPYC).", "Together these used 13 vCPU-minutes."]}}